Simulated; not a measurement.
{"formula": "GaP", "space_group": "F-43m", "property": "sound speeds, the Debye temperature, and rough estimates of the thermal conductivity", "method": {"name": "Christoffel's equation for sound, starting from the crystal as relaxed in SCAN", "program": "VASP 6.6.1", "run_in": "SCAN", "by_quantity": ["Debye temperature, longitudinal speed of sound, transverse speed of sound: SCAN, from the elastic constants"], "in_general": "The elastic constants, from strained cells in the ground state's own method, give the speeds and the Debye temperature. Cahill's model gives the conductivity of a glass, and Slack's formula a rough one for the crystal, with no scattering calculated and the anharmonicity guessed from Poisson's ratio. In our test on 51 measured crystals, with r²SCAN's elastic constants, Slack's was typically off by a factor of 2.6, either way. The ground state's own program gives the stresses. Our own scripts fit the elastic constants to them, and apply the published formulas."}, "values": {"longitudinal_sound_speed_of_a_polycrystal_in_km/s": 6.3, "shear_sound_speed_of_a_polycrystal_in_km/s": 3.67, "Debye_mean_of_the_sound_speeds_in_km/s": 4.05, "highest_sound_speed_in_any_direction_in_km/s": 6.61, "lowest_sound_speed_in_any_direction_in_km/s": 3.15, "acoustic_impedance_of_a_polycrystal_in_MRayl": 26.1, "Debye_temperature_from_the_elastic_constants_in_K": 443, "least_lattice_thermal_conductivity_at_300_K_by_Cahill's_model_in_W/(m_K)": 0.9, "lattice_thermal_conductivity_at_300_K_by_Slack's_formula_in_W/(m_K)": 37.4}, "structure": {"cell": {"a": 5.444}, "sites": [["Ga", "4a", 0, 0, 0], ["P", "4c", 0.25, 0.25, 0.25]], "relaxed_in": "SCAN", "starting_structure": "a measured one from the Crystallography Open Database"}, "notes_on_the_results": {"notes": ["Sound, from the elastic constants by VASP's SCAN: in a polycrystal 6.30 km/s lengthwise and 3.67 in shear, from a bulk modulus of 89.9 GPa, a shear modulus of 55.8 GPa and a density of 4.14 g/cm³. Its acoustic impedance is 26.1 MRayl.", "The three waves' speeds in km/s are 5.91, 4.06 and 4.06 along a. Over all directions they range from 3.15 to 6.61.", "Debye temperature: 443 K, from a mean speed of 4.05 km/s, which is over the single crystal's directions and weights the slowest waves most.", "Cahill's model gives 0.90 W/(m K) at 300 K for the conductivity that its lattice would have as a glass, which is roughly the least that it could have.", "Slack's formula gives 37 W/(m K) at 300 K, for 2 atoms in the primitive cell and a Grüneisen parameter of 1.47, which is only guessed from Poisson's ratio, 0.24. No scattering of phonons was calculated."]}, "run_times": {"this_calculation": ["The learned potential PET-OMat, finite-difference Hessian to precondition DFT's relaxation, 2 runs (2 atoms): 9 to 10 s each on 4 vCPUs (AMD EPYC).", "VASP, SCAN relaxation in a fixed cell for the elastic constants, 2 runs (2 atoms, 432 k-points, 3 steps): 4.2 to 9.3 min each on 4 vCPUs (AMD EPYC).", "Together these used 55 vCPU-minutes."]}}